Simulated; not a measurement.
{"formula": "TlTmTe2", "space_group": "R-3m", "property": "effective masses", "method": {"name": "r²SCAN+rVV10 without spin–orbit coupling or phonons, as the bare bands' conductivity masses, averaged over each edge's carriers at 300 K", "program": "Our DFT code and BoltzTraP2 26.3.1", "known_error": "We have no test with 4f electrons in the core, and in our tests against HSE06 with spin–orbit coupling, r²SCAN's mean masses were 8% off for the electrons of 12 semiconductors and 13% off for the holes of nine, which were mostly too light."}, "notes": ["A carrier's mass is the harmonic mean over directions.", "The distance to the next band is the least at one k-point, among the states within 0.1 eV of the edge.", "Spin–orbit coupling on its heavy atoms can change the masses markedly.", "Real 4f levels, which are left out, can lie within the gap, and then take the place of a band edge.", "Coordinates of k are in the reciprocal axes of the conventional cell.", "The remaining notes are on the crystal's structure and ground state.", "Tm is calculated as trivalent, with its 4f electrons held in the core, so their moment and levels are left out. Its PAW file is pslibrary's, regenerated with an added f projector that was set by agreement with VASP.", "Tm's empty 4f level may really lie below the conduction band, and narrow the gap.", "Without spin–orbit coupling, a narrow gap in r²SCAN+rVV10 of a compound of Sb, Te, Hg or Tl can be too wide as well as too narrow.", "With spin–orbit coupling a gap in r²SCAN+rVV10 is usually too narrow, so it needn't be nearer the real one than the gap without.", "The ground state's values with spin–orbit coupling are our DFT code's without it, plus the changes that VASP finds in r²SCAN, since our DFT code can't add it with our PAW files that hold 4f electrons in the core."], "caution": "The crystal's structure or ground state is in some doubt; see the notes after the results.", "values": {"electron_mass_mₑ": 0.51, "electron_masses_by_direction_mₑ": {"in the ab plane": 0.36, "along c": 2.9}, "electron_density_of_states_mass_mₑ": 2.6, "effective_density_of_conduction_states_at_300_K_per_cm3": 1.1e+20, "conduction_bottom_at": "near k = (0, 0.45, 1.44)", "distance_to_the_next_conduction_band_eV": 0.36, "hole_mass_mₑ": 0.22, "hole_masses_by_direction_mₑ": {"in the ab plane": 0.29, "along c": 0.15}, "hole_density_of_states_mass_mₑ": 0.22, "effective_density_of_valence_states_at_300_K_per_cm3": 2.6e+18, "valence_top_at": "zone-boundary point k = (0, 0, 1.5)", "distance_to_the_next_valence_band_eV": 0.91}, "structure": {"cell": {"a": 4.355, "c": 24.28}, "sites": [["Tl", "3a", 0, 0, 0], ["Tm", "3b", 0, 0, 0.5], ["Te", "6c", 0, 0, 0.2373]], "relaxed_in": "r²SCAN+rVV10", "starting_structure": "a calculated one from the Materials Project"}, "ground_state": {"method": "r²SCAN+rVV10", "program": "our DFT code", "energy_above_hull_meV_per_atom": 0, "magnetic_order_without_4f_moments": "none"}, "notes_on_the_results": {"notes": ["The remaining notes are on the crystal's structure and ground state.", "The ground state's band edges weren't searched for again with spin–orbit coupling, so its gap with that may be too wide."]}, "run_times": {"this_property": ["Our DFT code, r²SCAN+rVV10 single point with band energies, 5 runs (4 atoms, 196 k-points): from 9 s (bands at 50 k-points) to 18 s (bands at 252 k-points) on 4 vCPUs (AMD EPYC), summing to 71 s.", "Our DFT code, r²SCAN+rVV10 single point with band energies, 2 runs (4 atoms, 196 k-points, bands at 320 k-points): 7 s each on 16 vCPUs (AMD EPYC).", "BoltzTraP2, band interpolation and Boltzmann transport (4 atoms, 3 bands, 739 irreducible k-points): 23 s on 4 vCPUs (Intel Xeon).", "Together these used 10 vCPU-minutes."]}}